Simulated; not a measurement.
{"formula": "TaNb4S8", "space_group": "P6_3/mmc", "property": "relaxed structure and formation energy", "method": {"name": "r²SCAN", "program": "dft", "known_error": "On compounds other than oxides and halides in our tests, it missed measured formation enthalpies by 0.06 eV per atom and volumes by 1.6% on average. Its competing phases and elements may have used any of our builds. Put on one zero, their energies agreed within 0.13 meV per atom in nine of ten, but about one magnetic run in fifty ended in another state."}, "notes": ["A learned potential took the relaxation's first steps, and DFT finished it. No distortion of lower symmetry was looked for, except any that an order of spins or orbitals brings, so the crystal may be unstable against one.", "The values with spin–orbit coupling rest on a further run, with no atom moved and the spins started along c. All the others leave it out.", "The hull is built from a list of measured and predicted phases of these elements, in the same method. Most of those were relaxed by a learned potential and then loosely by DFT, which in a few left the potential's cell as it was.", "In our tests the cohesive energies of 22 transition metals missed by 0.4 eV per atom on average, and a compound carries its elements' errors in proportion.", "The states at the Fermi level are averaged over about 0.1 eV.", "A label such as Nb1 counts that element's sites, in the structure's order.", "The formation energy is relative to bcc Ta, bcc Nb and orthorhombic S₈.", "Our list of phases has no other structure of this formula, so none was compared.", "The magnetic orders were compared without spin–orbit coupling, which is strong on Ta, and can change which is lowest.", "r²SCAN can give a metal moments that are too large, or that the real one lacks, and can choose the wrong order."], "values": {"formation_energy_eV_per_atom": -1.297, "energy_above_hull_meV_per_atom": 14, "cohesive_energy_eV_per_atom": 5.71, "band_gap_eV": 0.0, "states_at_fermi_level_per_eV_per_atom": 0.26, "unenhanced_sommerfeld_coefficient_mJ_per_K2_per_mol_of_atoms": 0.61, "density_g_per_cm3": 5.57, "volume_Å3_per_atom": 18.57, "magnetic_order": "ferromagnetic", "kind_of_order_is_decided_in_this_method": true, "net_moment_μB_per_formula_unit": 1.08, "formation_energy_with_spin_orbit_eV_per_atom": -1.297, "band_gap_with_spin_orbit_eV": 0.0, "states_at_fermi_level_with_spin_orbit_per_eV_per_atom": 0.25, "dimensions_of_bonding": 3, "is_polar": false, "nearest_neighbours_Å": {"Nb–S": 2.45, "Ta–S": 2.47}, "neighbours": {"Ta": "6 S at 2.47 Å and 2 Nb at 3.12 Å [TaS₆ octahedron, angles 85 to 95°]", "Nb1": "6 S at 2.49 Å, 2 Ta at 3.12 Å and 6 Nb at 3.34 Å [NbS₆ trigonal prism]", "Nb2": "6 S (2 at 2.45 and 4 at 2.52 Å) and 6 Nb (2 at 3.23, 2 at 3.34 and 2 at 3.45 Å) [NbS₆ trigonal prism]", "S1": "3 Nb at 2.45 Å", "S2": "1 Ta at 2.47 Å and 3 Nb (1 at 2.49 and 2 at 2.52 Å)"}, "lowest_mixture_of_other_formulas": [{"formula": "Nb2S3", "space_group": "P6_322", "share_of_atoms": 0.598, "formation_energy_eV_per_atom": -1.341, "structure_is_from": "our own calculations"}, {"formula": "Ta27S50", "space_group": "P1", "share_of_atoms": 0.219, "formation_energy_eV_per_atom": -1.228, "structure_is_from": "the Materials Project"}, {"formula": "Nb3S5", "space_group": "P1", "share_of_atoms": 0.182, "formation_energy_eV_per_atom": -1.31, "structure_is_from": "the Materials Project"}], "energy_above_that_mixture_meV_per_atom": 14}, "structure": {"cell": {"a": 6.678, "c": 12.497}, "sites": [["Ta", "2a", 0, 0, 0], ["Nb", "2b", 0, 0, 0.25], ["Nb", "6h", 0.4945, 0.989, 0.25], ["S", "4f", "1/3", "2/3", 0.1226], ["S", "12k", 0.1669, 0.3338, 0.6236]], "relaxed_in": "r²SCAN", "before_relaxation": {"source": "a guess, made by putting other elements into another crystal's structure, and relaxing or resizing it with learned potentials", "space_group": "P6_3/mmc", "cell": {"a": 6.704, "c": 12.395}, "sites": [["Ta", "2a", 0, 0, 0], ["Nb", "2b", 0, 0, 0.25], ["Nb", "6h", 0.4937, 0.9874, 0.25], ["S", "4f", "1/3", "2/3", 0.1217], ["S", "12k", 0.1665, 0.333, 0.6226]]}}, "notes_on_the_results": {"notes": ["Through its 6 S, Ta shares faces with 2 Nb, and corners with 12 Nb. Through its 6 S, Nb1 shares faces with 2 Ta, and edges with 6 Nb. Through its 6 S, Nb2 shares edges with 6 Nb, and corners with 4 Ta.", "The relaxed crystal is itself among the listed phases, one built by analogy with a form of Nb₄VS₈.", "It has no gap, as the valence and conduction bands overlap, by at least 0.51 eV.", "With spin–orbit coupling it has no gap, as the valence and conduction bands, of both spins together, overlap by at least 0.16 eV. Without it there is none, as they overlap by at least 0.19 eV. The two overlaps come from different k-points, so a change in them needn't all be the coupling's."]}, "run_times": {"relaxation_and_ground_state": ["The learned potential PET-MAD, first guess at the structure, which DFT may not use (26 atoms): 9 s on 4 vCPUs (Intel Xeon).", "r²SCAN single point, 5 runs (26 atoms): from 10 s (81 k-points, light settings) to 25 s (32 k-points, spin-polarised, light settings) on 4 vCPUs (AMD EPYC), summing to 94 s.", "r²SCAN single point, 20 runs (spin-polarised): from 8 s (26 atoms, 81 k-points, light settings) to 4.7 min (104 atoms, 48 k-points, light settings) on 16 vCPUs (AMD EPYC), summing to 16 min.", "r²SCAN relaxation, 8 runs (spin-polarised): from 24 s (26 atoms, 108 k-points, 6 steps) to 6.7 min (52 atoms, 54 k-points, 8 steps) on 16 vCPUs (AMD EPYC), summing to 22 min.", "r²SCAN single point with band energies, 2 runs (26 atoms, 180 k-points, spin-polarised): 32 s (bands at 10 k-points) and 58 s (bands at 109 k-points) on 16 vCPUs (AMD EPYC).", "r²SCAN single point with density of states (26 atoms, 75 k-points, 600-point k-mesh for the density of states, spin-polarised): 42 s on 16 vCPUs (AMD EPYC).", "r²SCAN+SOC single point with density of states (26 atoms, 75 k-points, 600-point k-mesh for the density of states): 3.0 min on 16 vCPUs (AMD EPYC).", "r²SCAN+SOC single point with band energies (26 atoms, 75 k-points, bands at 17 k-points): 68 s on 16 vCPUs (AMD EPYC).", "Together these used 12 vCPU-hours."]}}